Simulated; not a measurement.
{"formula": "HfTiMoZn", "space_group": "P4mm", "property": "relaxed structure and formation energy", "method": {"name": "r²SCAN", "program": "dft", "known_error": "On alloys and other crystals with few anions or none in our tests, it missed measured formation enthalpies by 0.05 eV per atom and volumes by 1.5% on average. Its competing phases and elements may have used any of our builds. Put on one zero, their energies agreed within 0.13 meV per atom in nine of ten, but about one magnetic run in fifty ended in another state."}, "notes": ["A learned potential took the relaxation's first steps, and DFT finished it. No distortion of lower symmetry was looked for, except any that an order of spins or orbitals brings, so the crystal may be unstable against one.", "The values with spin–orbit coupling rest on a further run, with no atom moved. All the others leave it out.", "The hull is built from a list of measured and predicted phases of these elements, in the same method. Most of those were relaxed by a learned potential and then loosely by DFT, which in a few left the potential's cell as it was.", "In our tests the cohesive energies of 22 transition metals missed by 0.4 eV per atom on average, and a compound carries its elements' errors in proportion.", "The states at the Fermi level are averaged over about 0.1 eV.", "Our list of phases has no other structure of this formula, so none was compared."], "structure": {"cell": {"a": 3.29, "c": 6.266}, "sites": [["Hf", "1a", 0, 0, 0], ["Ti", "1a", 0, 0, 0.4784], ["Mo", "1b", 0.5, 0.5, 0.2551], ["Zn", "1b", 0.5, 0.5, 0.7224]], "relaxed_in": "r²SCAN", "before_relaxation": {"source": "a calculated one from the Alexandria database", "space_group": "P4mm", "cell": {"a": 3.309, "c": 6.3}, "sites": [["Hf", "1a", 0, 0, 0], ["Ti", "1a", 0, 0, 0.4753], ["Mo", "1b", 0.5, 0.5, 0.2542], ["Zn", "1b", 0.5, 0.5, 0.7204]]}}, "values": {"formation_energy_eV_per_atom": -0.193, "energy_above_hull_meV_per_atom": 14, "cohesive_energy_eV_per_atom": 4.73, "band_gap_eV": 0.0, "states_at_fermi_level_per_eV_per_atom": 0.85, "unenhanced_sommerfeld_coefficient_mJ_per_K2_per_mol_of_atoms": 2.01, "density_g_per_cm3": 9.49, "volume_Å3_per_atom": 16.96, "magnetic_order": "none", "formation_energy_with_spin_orbit_eV_per_atom": -0.195, "band_gap_with_spin_orbit_eV": 0.0, "states_at_fermi_level_with_spin_orbit_per_eV_per_atom": 0.86, "dimensions_of_bonding": 3, "is_polar": true, "nearest_neighbours_Å": {"Ti–Mo": 2.71, "Ti–Zn": 2.78, "Hf–Mo": 2.82}, "neighbours": {"Hf": "4 Mo at 2.82 Å, 4 Zn at 2.91 Å, 2 Ti at 3.00 and 3.27 Å and 4 Hf at 3.29 Å", "Ti": "4 Mo at 2.71 Å, 4 Zn at 2.78 Å, 2 Hf at 3.00 and 3.27 Å and 4 Ti at 3.29 Å", "Mo": "4 Ti at 2.71 Å, 4 Hf at 2.82 Å, 2 Zn at 2.93 and 3.34 Å and 4 Mo at 3.29 Å", "Zn": "4 Ti at 2.78 Å, 4 Hf at 2.91 Å, 2 Mo at 2.93 and 3.34 Å and 4 Zn at 3.29 Å"}, "lowest_mixture_of_other_formulas": [{"formula": "Ti2MoZn", "space_group": "P4/mmm", "share_of_atoms": 0.333, "formation_energy_eV_per_atom": -0.214, "structure_is_from": "OQMD"}, {"formula": "HfMo2", "space_group": "Fd-3m", "share_of_atoms": 0.25, "formation_energy_eV_per_atom": -0.166, "structure_is_from": "the Materials Project"}, {"formula": "Hf2Zn", "space_group": "I4/mmm", "share_of_atoms": 0.25, "formation_energy_eV_per_atom": -0.202, "structure_is_from": "the Materials Project"}, {"formula": "TiZn", "space_group": "P4/mmm", "share_of_atoms": 0.167, "formation_energy_eV_per_atom": -0.263, "structure_is_by_analogy": true}], "energy_above_that_mixture_meV_per_atom": 14}, "notes_on_the_results": {"notes": ["The formation energy is relative to hcp Hf, ω-Ti (lower in r²SCAN than its usual form), bcc Mo and hcp Zn.", "No lower state came from starting with parallel or opposed spins."]}, "run_times": {"relaxation_and_ground_state": ["The learned potential PET-MAD, first guess at the structure, which DFT may not use (4 atoms): 14 s on 4 vCPUs (AMD EPYC).", "r²SCAN single point, 15 runs: from 7 s (4 atoms, 486 k-points, light settings) to 28 s (8 atoms, 256 k-points, spin-polarised, light settings) on 4 vCPUs (AMD EPYC), summing to 3.4 min.", "r²SCAN relaxation (4 atoms, 512 k-points, 5 steps): 13 s on 4 vCPUs (AMD EPYC).", "r²SCAN relaxation (4 atoms, 3,150 k-points, 6 steps): 19 s on 16 vCPUs (AMD EPYC).", "r²SCAN single point with band energies (4 atoms, 648 k-points, bands at 288 k-points): 15 s on 4 vCPUs (AMD EPYC).", "r²SCAN single point with density of states (4 atoms, 2,000 k-points): 19 s on 4 vCPUs (AMD EPYC).", "r²SCAN+SOC single point with density of states (4 atoms, 2,000 k-points): 21 s on 16 vCPUs (AMD EPYC).", "Together these used 28 vCPU-minutes."]}}